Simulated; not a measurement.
{"formula": "PtSeS", "space_group": "P3m1", "property": "refractive index and optical absorption", "method": {"name": "r²SCAN+rVV10 by independent particles, moved to HSE06's gap, without excitons, local fields, phonons or spin–orbit coupling", "program": "dft", "known_error": "In our tests on 54 crystals with direct gaps over 1.2 eV, it missed the refractive index measured below the gap by 3% on average, while Abbe numbers were about a quarter too high, and absorption near the edge was often only half the measured."}, "notes": ["Local fields would lower the index and the absorption most for light polarised perpendicular to its layers. In our tests on four layered semiconductors, that index less the one within the layers was 0.2 to 0.6 too high, so a large birefringence may be half the real one, and a small one many times too small or of the wrong sign. If p, d or f levels of Pt form a band edge, spin–orbit coupling mixes them, which can shrink the spread between polarisations.", "The onsets share the error of HSE06's gap. In our tests on nine compounds of Pd, Pt or Ir without moments, none an oxide, fluoride or chloride, HSE06 missed the measured gap by 0.3 eV on average, either way.", "Coordinates of k are in the reciprocal axes of the conventional cell."], "caution": "The crystal's structure or ground state is in some doubt; see the notes after the results.", "structure": {"cell": {"a": 3.641, "c": 5.179}, "sites": [["Pt", "1a", 0, 0, 0], ["Se", "1b", "1/3", "2/3", 0.256], ["S", "1c", "2/3", "1/3", 0.7678]], "relaxed_in": "r²SCAN+rVV10", "starting_structure": "a calculated one from the Materials Project"}, "values": {"refractive_index_at_long_wavelengths": 4.17, "electronic_permittivity": 17.4, "refractive_index_at_589_nm": 5.34, "refractive_index_at_589_nm_by_polarisation": {"across c": 6.05, "along c": 3.62}, "birefringence_at_long_wavelengths": 0.515, "birefringence_at_589_nm": 2.429, "abbe_number": null, "onset_of_direct_absorption_at_1_per_μm_eV": 1.17, "onset_above_band_gap_eV": 0.62, "onset_of_direct_absorption_at_10_per_μm_eV": 1.66, "direct_absorption_at_589_nm_per_μm": 56, "efficiency_of_an_ideal_solar_cell_0.5_μm_thick_by_direct_absorption_percent": 10.4}, "ground_state": {"method": "r²SCAN+rVV10", "program": "dft", "energy_above_hull_meV_per_atom": 11, "magnetic_order": "none"}, "notes_on_the_results": {"notes": ["Every transition is moved up by 0.47 eV, which makes the least direct gap 1.17 eV, as in HSE06. The band gap in HSE06 is 0.55 eV, and without phonons nothing is absorbed between the two.", "The transition across r²SCAN+rVV10's least direct gap, at a point near k = (0, 0.26, 0.28), is allowed: its Kane energy 2|p|²/m is 1.12 eV, as a mean over polarisations (0.27 across c and 2.8 along c).", "Some polarisation reaches 1 per μm at 1.17 eV, and at 1.28 eV all of them do, a spread of 0.11 eV. By axis, it is first reached at 1.28 eV across c and 1.17 eV along c.", "Up to 8 eV, the mean ε₂, smoothed, has peaks of 26 at 2.2 eV, 20 at 3.5 eV and 6.8 at 6.1 eV.", "Light of 589 nm lies above the direct gap, so the index there is the real part of a complex one, which we haven't tested and which can change fast with the wavelength. The mean index doesn't rise from 656 nm to 486, where it is 5.72 and 3.75, so it has no Abbe number.", "Sunlight (AM1.5G) offers 64.8 mA/cm² above the band gap of 0.55 eV, of which a film 500 nm thick on a mirror, with no reflection at its front, absorbs 40.9 by direct transitions. With only the radiative loss of a perfect absorber with that gap, a film's efficiency would be 10.4%. With so indirect a gap a real film also absorbs with a phonon's help, as silicon does, and could be far more efficient.", "The remaining notes are on the crystal's structure and ground state.", "In r²SCAN+rVV10, a gap as narrow as this crystal's is often half the real one, or less."]}, "run_times": {"this_property": ["HSE06 single point with band energies (3 atoms, 288 k-points, bands at 3 k-points): 14 s on 16 vCPUs (Intel Xeon).", "HSE06 single point (3 atoms, 288 k-points): 14 s on 16 vCPUs (Intel Xeon).", "r²SCAN+rVV10 single point with independent-particle optics, 2 runs (3 atoms, 700 k-points): 12 s (1 k-point for the optics, 11 empty bands) and 2.5 min (18 empty bands) on 4 vCPUs (AMD EPYC).", "Together these used 18 vCPU-minutes."]}}